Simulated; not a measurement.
{"formula": "La6GeSb2S3", "space_group": "C2/m", "property": "relaxed structure and formation energy", "method": {"name": "r²SCAN+rVV10", "program": "dft"}, "notes": ["The values with spin–orbit coupling rest on a further run, with no atom moved. All the others leave it out.", "The hull is built from a list of measured and predicted phases of these elements, in the same method. Most of those were relaxed by a learned potential and then loosely by DFT, which in a few left the potential's cell as it was.", "The states at the Fermi level are averaged over about 0.1 eV.", "A label such as La1 counts that element's sites, in the structure's order.", "Our list of phases has no other structure of this formula, so none was compared."], "structure": {"cell": {"a": 18.925, "b": 4.383, "c": 8.688, "beta": 102.15}, "sites": [["La", "4i", 0.1649, 0, 0.0699], ["La", "4i", 0.1611, 0, 0.5944], ["La", "4i", 0.5036, 0, 0.7557], ["Ge", "2a", 0, 0, 0], ["Sb", "4i", 0.3325, 0, 0.6651], ["S", "2c", 0, 0, 0.5], ["S", "4i", 0.3326, 0, 0.166]], "relaxed_in": "r²SCAN+rVV10", "before_relaxation": {"source": "a guess, made by putting other elements into a known structure and scaling its cell", "space_group": "C2/m", "cell": {"a": 19.149, "b": 4.337, "c": 8.797, "beta": 104.57}, "sites": [["La", "4i", 0.1603, 0, 0.0962], ["La", "4i", 0.1721, 0, 0.5694], ["La", "4i", 0.495, 0, 0.7648], ["Ge", "2a", 0, 0, 0], ["Sb", "4i", 0.3326, 0, 0.6652], ["S", "2c", 0, 0, 0.5], ["S", "4i", 0.3327, 0, 0.1671]]}}, "values": {"formation_energy_eV_per_atom": -1.882, "energy_above_hull_meV_per_atom": 52, "cohesive_energy_eV_per_atom": 5.57, "band_gap_eV": 0.0, "states_at_fermi_level_per_eV_per_atom": 0.37, "unenhanced_sommerfeld_coefficient_mJ_per_K2_per_mol_of_atoms": 0.87, "density_g_per_cm3": 5.87, "volume_Å3_per_atom": 29.35, "magnetic_order": "none", "formation_energy_with_spin_orbit_eV_per_atom": -1.884, "band_gap_with_spin_orbit_eV": 0.0, "states_at_fermi_level_with_spin_orbit_per_eV_per_atom": 0.37, "dimensions_of_bonding": 3, "is_polar": false, "nearest_neighbours_Å": {"La–S": 2.99, "La–Ge": 3.05, "La–Sb": 3.16}, "neighbours": {"La1": "3 S (2 at 3.01 and 1 at 3.11 Å), 1 Ge at 3.05 Å and 2 Sb at 3.17 Å", "La2": "3 S (1 at 2.99 and 2 at 3.01 Å) and 3 Sb (2 at 3.16 and 1 at 3.17 Å)", "La3": "3 S (1 at 3.03 and 2 at 3.11 Å), 2 Ge at 3.06 Å and 1 Sb at 3.17 Å", "Ge": "6 La (2 at 3.05 and 4 at 3.06 Å) [octahedron]", "Sb": "6 La (2 at 3.16 and 4 at 3.17 Å) [octahedron]", "S1": "6 La (2 at 2.99 and 4 at 3.11 Å) [SLa₆ octahedron, angles 86 to 94°]", "S2": "6 La (4 at 3.01, 1 at 3.03 and 1 at 3.11 Å) [SLa₆ octahedron, angles 86 to 94°]"}, "lowest_mixture_of_other_formulas": [{"formula": "La4GeS3", "space_group": "I4/mmm", "share_of_atoms": 0.667, "formation_energy_eV_per_atom": -2.141, "structure_is_by_analogy": true}, {"formula": "LaSb", "space_group": "Fm-3m", "share_of_atoms": 0.333, "formation_energy_eV_per_atom": -1.52, "structure_is_from": "the Materials Project"}], "energy_above_that_mixture_meV_per_atom": 52}, "notes_on_the_results": {"notes": ["DFT reaches this structure both by itself and after a learned potential has taken the relaxation's first steps. No distortion of lower symmetry was looked for, except any that an order of spins or orbitals brings, so the crystal may be unstable against one.", "Through its 3 S, each La shares edges with 3 La, and corners with 9 La (La–S–La 89 to 180°). That count leaves out Ge and Sb.", "The formation energy is relative to double hcp La, diamond Ge, rhombohedral Sb and orthorhombic S₈.", "No lower state came from starting with parallel spins."], "on_the_method": {"known_error": "On compounds with a large volume per atom in our tests, it missed measured formation enthalpies by 0.06 eV per atom and volumes by 1.7% on average. Its competing phases and elements may have used any of our builds. Put on one zero, their energies agreed within 0.13 meV per atom in nine of ten, but about one magnetic run in fifty ended in another state."}}, "run_times": {"relaxation_and_ground_state": ["The learned potential PET-MAD, first guess at the structure, which DFT may not use (12 atoms): 11 s on 4 vCPUs (AMD EPYC).", "r²SCAN+rVV10 single point, 2 runs (12 atoms, 36 k-points, spin-polarised): 25 to 27 s each on 4 vCPUs (AMD EPYC).", "r²SCAN+rVV10 single point, 4 runs (12 atoms): from 8 s (96 k-points, spin-polarised, light settings) to 17 s (288 k-points) on 16 vCPUs (AMD EPYC), summing to 45 s.", "r²SCAN+rVV10 relaxation, 2 runs (12 atoms): 11 s (36 k-points, 6 steps) and 21 s (120 k-points, 5 steps) on 16 vCPUs (AMD EPYC).", "r²SCAN+rVV10 single point with band energies (12 atoms, 150 k-points, bands at 204 k-points): 22 s on 16 vCPUs (AMD EPYC).", "r²SCAN+rVV10 single point with density of states (12 atoms, 64 k-points, 512-point k-mesh for the density of states): 16 s on 16 vCPUs (AMD EPYC).", "r²SCAN+rVV10+SOC single point with density of states (12 atoms, 64 k-points, 512-point k-mesh for the density of states): 75 s on 16 vCPUs (AMD EPYC).", "Together these used 55 vCPU-minutes."]}}